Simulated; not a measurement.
{"formula": "RbSrTiCl6", "space_group": "Cc", "property": "electric field gradients and quadrupole couplings", "method": {"name": "r²SCAN+U+rVV10 (U = 1.4 eV on Ti)", "program": "dft", "known_error": "In our tests on 74 crystals, none a known magnet or with a U, 83 quadrupole couplings lay typically 10% from the measured ones, but small ones can be far off, and in four salts with nearly degenerate d orbitals Fe's Mössbauer splittings were mostly 1.6 to 3 times too large."}, "notes": ["The gradients are for atoms at rest. Vzz is the tensor's principal value of largest size. A coupling is the size of eQVzz/h, for the isotope's tabulated quadrupole moment Q (Stone, IAEA, INDC(NDS)-0833, 2021). A site's number counts its element's sites in the structure's order.", "The gradients are those of the magnetic state, whose order, uneven filling of the orbitals or slight distortion can give a site a gradient or an asymmetry that the structure's symmetry forbids. Where it makes a site's atoms differ, the largest is given. An NQR line leaves out the hyperfine field of that order, which would split it.", "The remaining notes are on the crystal's structure and ground state.", "In our tests on five chlorides and bromides, the gap in r²SCAN with a U was up to 1.5 eV too narrow.", "r²SCAN+U+rVV10 can choose the wrong magnetic order, or give one to a crystal that really has none.", "A U can give moments to a compound with one d electron that really has none, as it does the metal SrVO₃, and VO₂, whose ions really pair.", "With a U, an order of the d orbitals can distort a crystal far more than it really does."], "caution": "Some of these results are doubtful; see the notes after them.", "values": {"sites": {"Rb": {"Vzz_1e21_V_per_m2": 2.37, "asymmetry": 0.11, "isotope": "87Rb", "quadrupole_coupling_size_MHz": 7.66, "highest_NQR_line_MHz": 3.84}, "Sr": {"Vzz_1e21_V_per_m2": 2.8, "asymmetry": 0.39, "isotope": "87Sr", "quadrupole_coupling_size_MHz": 20.7, "highest_NQR_line_MHz": 3.4}, "Ti": {"Vzz_1e21_V_per_m2": 8.92, "asymmetry": 0.13, "isotope": "49Ti", "quadrupole_coupling_size_MHz": 53.2, "highest_NQR_line_MHz": 11.4}, "Cl1": {"Vzz_1e21_V_per_m2": 6.17, "asymmetry": 0.51, "Vzz_axis": "towards a neighbouring Ti", "isotope": "35Cl", "quadrupole_coupling_size_MHz": 12.2, "highest_NQR_line_MHz": 6.35}, "Cl2": {"Vzz_1e21_V_per_m2": 6.3, "asymmetry": 0.76, "Vzz_axis": "towards a neighbouring Ti", "isotope": "35Cl", "quadrupole_coupling_size_MHz": 12.5, "highest_NQR_line_MHz": 6.8}, "Cl3": {"Vzz_1e21_V_per_m2": 6.52, "asymmetry": 0.8, "Vzz_axis": "towards a neighbouring Ti", "isotope": "35Cl", "quadrupole_coupling_size_MHz": 12.9, "highest_NQR_line_MHz": 7.1}, "Cl4": {"Vzz_1e21_V_per_m2": 5.41, "asymmetry": 0.73, "Vzz_axis": "towards a neighbouring Ti", "isotope": "35Cl", "quadrupole_coupling_size_MHz": 10.7, "highest_NQR_line_MHz": 5.81}, "Cl5": {"Vzz_1e21_V_per_m2": 5.49, "asymmetry": 0.9, "Vzz_axis": "towards a neighbouring Ti", "isotope": "35Cl", "quadrupole_coupling_size_MHz": 10.8, "highest_NQR_line_MHz": 6.11}, "Cl6": {"Vzz_1e21_V_per_m2": -5.7, "asymmetry": 0.88, "Vzz_axis": "at 89° to its shortest bond (to Ti)", "isotope": "35Cl", "quadrupole_coupling_size_MHz": 11.3, "highest_NQR_line_MHz": 6.32}}}, "structure": {"cell": {"a": 6.851, "b": 12.105, "c": 11.419, "beta": 90.44}, "sites": [["Rb", "4a", 0, 0.0006, 0], ["Sr", "4a", 0.0026, 0.3342, 0.2918], ["Ti", "4a", 0.0034, 0.3328, 0.854], ["Cl", "4a", 0.0781, 0.1652, 0.7409], ["Cl", "4a", 0.2032, 0.4535, 0.7362], ["Cl", "4a", 0.209, 0.126, 0.239], ["Cl", "4a", 0.2704, 0.2753, 0.9788], ["Cl", "4a", 0.2842, 0.2686, 0.4811], ["Cl", "4a", 0.4573, 0.0034, 0.4766]], "relaxed_in": "r²SCAN+U+rVV10 (U = 1.4 eV on Ti)", "starting_structure": "a calculated one from the Alexandria database"}, "ground_state": {"method": "r²SCAN+U+rVV10", "program": "dft", "energy_above_hull_meV_per_atom": 43, "magnetic_order": "ferromagnetic", "kind_of_order_is_decided_in_this_method": false}, "notes_on_the_results": {"notes": ["By Löwdin's projections, Cl1's p orbital along the axis of Vzz holds 1.78 electrons, and the two across it 1.88 each on average; Cl2's p orbital along the axis of Vzz holds 1.77 electrons, and the two across it 1.88 each on average; Cl3's p orbital along the axis of Vzz holds 1.77 electrons, and the two across it 1.88 each on average. These counts move charge from anions to cations, so they compare only between sites with like neighbours, and to about 0.03 electron. In our tests an imbalance of under 0.2 electron followed the gradient poorly.", "Where the asymmetry is near 1, Vzz's sign and axis say little.", "The remaining notes are on the crystal's structure and ground state.", "The crystal's relaxation moved far from the starting structure.", "The crystal's relaxation began in space group P-31c with 18 atoms in the primitive cell, and didn't keep that symmetry.", "The magnetic order is undecided, since the lowest states are too close to rank with confidence.", "The electrons with a U may settle in several states, and this is the lowest that a search found in this cell."]}, "run_times": {"this_property": ["r²SCAN+U+rVV10 single point with electric field gradients (18 atoms, 96 k-points, spin-polarised): 77 s on 16 vCPUs (Intel Xeon).", "r²SCAN+U+rVV10 single point (18 atoms, 96 k-points, spin-polarised): 86 s on 16 vCPUs (Intel Xeon).", "Together these used 43 vCPU-minutes."]}}